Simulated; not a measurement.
{"material": "amorphous SiO₂/largely crystalline HfO₂ with an oxide layer of 75% Zr and 25% Pm", "family": "dipole layers between amorphous silica and largely crystalline hafnia", "design": {"dopant": "Zr", "codopant": "Pm", "share": 25}, "added_cations_1e14_per_cm2": {"Pm": 1.81, "Zr": 5.44}, "method": "Learned potentials made this structure. NEP89 quenched the two films, and PET-MAD relaxed them, and then, with every mass set to 25 u, melted the middle of the stack at 5000 K, held it at 3200 K for 4.5 ps, cooled it to 1400 K in 9 ps and then to 100 K, and relaxed it. r²SCAN in our DFT code at 500 eV (PAW, Γ point, dipole correction) then relaxed it for up to 12 steps, towards 0.12 eV/Å. Atoms tagged 0 stayed where the potentials put them, and those tagged 2 moved as one body. The undoped stacks' and crystalline oxides' values were calculated beforehand in our DFT code, with the same PAW files. A threshold shift is the vacuum step of a blank, which is the same stack with a layer of HfO₂, less this stack's. The learned potential is poor for open 4f shells, so it melted La in place of Pm, and only the DFT relaxation tells the two apart. There Pm is trivalent, with its 4f electrons held in the core, so their levels are left out of the gap.", "check_against_measurements": "This method missed its check: for six elements, differences between mean shifts were 0.32 V off, where 0.25 was allowed and predicting no change gives 0.44. That supports a large change's direction, and not its size. The other quantities are unchecked. No measured shift was compared for Pm. No measured shift was compared for Zr.", "limits": "There is no silicon channel, gate metal or fixed charge, and the layer was put at the interface by hand. The potentials have no explicit long-range electrostatics. PET-MAD's energies favour large dipoles more than r²SCAN's do, so it probably exaggerates differences between layers. The slab's free faces can set its gap. The melt's height is fixed by an assumed volume for each oxide, which the added thickness mostly repeats.", "note": "This is one small glass. Its step scatters from glass to glass by 0.6 to 1.2 V, depending on the layer, so only the mean of many is a prediction. A state's shares are as our DFT code divides it among the atoms, and another division would give other shares.", "caution": "Some of these results are doubtful; see the notes after them.", "zero_of_the_shifts": "The blank only adds HfO₂ to HfO₂, which should shift nothing, yet its vacuum step lies 0.26 ± 0.05 V from that of the stack with no layer, for an unknown cause. So the zero of these shifts is unsure by about that much, and those from the blank were mostly more negative than the measured ones. This layer's mean shift is negative from the blank and positive from the stack with no layer, so the calculation doesn't show which way it moves a threshold.", "threshold_shift_of_all_cells_V": {"mean": -0.224, "standard_error": 0.069, "cells": 126, "mean_from_the_stack_with_no_layer": 0.037}, "r2SCAN": {"vacuum_step_hafnia_less_silica_eV": -0.734, "slab_gap_eV": 4.026, "highest_filled_state_shares": {"O": 0.95, "Si": 0.0, "Hf": 0.05, "Zr": 0.0, "Pm": 0.0}, "lowest_empty_state_shares": {"O": 0.42, "Si": 0.01, "Hf": 0.21, "Zr": 0.32, "Pm": 0.04}, "threshold_shift_V": -1.095, "largest_force_left_eV_per_angstrom": 0.301, "dopants": {"Pm": {"effective_coordination_number": 5.31, "oxygen_bond_angstrom": 2.376, "share_of_its_oxygens_on_Si": 0.27, "share_of_its_oxygens_on_Hf": 0.55}, "Zr": {"effective_coordination_number": 5.57, "oxygen_bond_angstrom": 2.093, "share_of_its_oxygens_on_Si": 0.36, "share_of_its_oxygens_on_Hf": 0.61}}, "Si_O_Si_bridges": 43, "oxygens_on_one_Si": 10, "O_O_bonds": 0}, "structure_from_the_learned_potentials": {"cell_angstrom": [10.5, 10.5, 29.0], "elements": "O O Si O O Si O O O O Si Si O Si O O Si Si Si O Si O O O Si Si O O O O Si Si O O O O Si O O O O O Si O Si Si O Si O O O O Si O O O O O O O O Si O Si Si Si O O Si O O O O O Hf O O O O O O Hf Hf Hf Hf O Hf Hf O O O O O O O Hf O Hf O O O O O O Hf O Hf Hf O O Hf O Hf O O O O O Hf Hf Hf O O Hf O O O Hf O O O Hf Hf O O Hf O O O O Hf Hf O O O O O O O Zr Zr Zr O O Pm O Zr Zr O Pm O O Zr O O O O", "tags": "10011100110111100111001010010100011010000001010000110001011001111111010121122121211112211111222221211221122211222122111111112222111221221211222211111111111111111111111", "positions_angstrom": [[3.108, 3.786, 11.498], [4.109, 6.675, 7.332], [1.584, 4.051, 7.856], [7.702, 9.807, 12.545], [7.456, 5.378, 10.862], [1.99, 3.2, 10.554], [2.352, 7.379, 5.579], [8.678, 5.124, 7.473], [4.862, 0.93, 10.278], [8.909, 3.643, 9.602], [1.629, 8.667, 6.3], [8.903, 4.664, 10.872], [3.632, 9.292, 16.401], [2.135, 8.483, 9.514], [7.186, 1.31, 14.198], [1.655, 8.47, 7.926], [7.398, 9.168, 8.389], [5.016, 4.983, 15.721], [7.892, 0.907, 12.765], [2.525, 1.955, 9.692], [3.836, 0.393, 6.157], [2.869, 3.189, 7.388], [3.848, 7.289, 12.745], [0.127, 3.354, 7.691], [4.532, 7.398, 11.299], [7.943, 5.652, 6.109], [7.91, 9.407, 5.289], [0.843, 8.048, 10.416], [6.96, 10.434, 7.468], [3.468, 7.651, 10.074], [5.672, 6.67, 7.752], [6.789, 10.482, 5.848], [5.194, 10.15, 5.607], [2.652, 9.986, 9.772], [5.942, 8.223, 11.3], [5.534, 3.272, 6.514], [10.221, 7.334, 11.374], [0.074, 8.82, 5.812], [6.182, 8.06, 8.448], [6.534, 6.389, 6.421], [7.602, 4.289, 5.236], [2.514, 9.981, 5.906], [3.943, 3.288, 6.158], [7.612, 9.701, 9.875], [9.007, 8.393, 6.014], [7.449, 8.861, 11.257], [3.984, 0.674, 7.763], [2.973, 6.073, 6.326], [8.116, 2.613, 7.139], [3.692, 1.853, 5.404], [0.725, 2.732, 11.459], [1.651, 4.336, 9.45], [9.042, 3.619, 7.987], [3.614, 4.779, 5.504], [7.008, 1.477, 5.203], [4.95, 5.779, 11.138], [8.846, 6.849, 5.462], [5.089, 2.334, 12.628], [8.966, 3.819, 12.26], [8.65, 8.45, 7.613], [5.913, 5.393, 8.72], [3.532, 0.763, 9.334], [9.456, 1.349, 12.871], [10.189, 2.804, 12.688], [5.676, 2.027, 11.163], [6.04, 4.95, 10.242], [10.091, 5.764, 10.918], [5.744, 3.387, 10.291], [7.038, 2.917, 5.973], [8.687, 7.843, 11.182], [1.665, 5.462, 7.078], [7.205, 1.572, 11.458], [0.418, 5.931, 23.79], [3.615, 5.952, 20.116], [2.802, 4.008, 19.666], [8.059, 7.672, 21.782], [5.338, 0.677, 21.977], [9.294, 7.734, 17.548], [8.103, 2.421, 23.736], [10.46, 4.227, 16.576], [0.413, 2.431, 23.795], [2.283, 0.248, 16.169], [2.593, 7.863, 19.742], [10.321, 5.892, 18.011], [5.173, 6.101, 18.62], [0.411, 9.434, 23.797], [6.811, 4.172, 23.363], [10.249, 9.273, 18.594], [9.18, 9.683, 20.177], [3.928, 9.456, 20.041], [3.838, 7.625, 18.212], [6.009, 0.365, 19.02], [8.059, 4.17, 21.778], [8.103, 9.418, 23.742], [5.338, 4.177, 21.973], [1.561, 7.682, 23.368], [0.088, 0.679, 21.979], [2.57, 0.681, 19.708], [2.809, 7.688, 21.781], [4.015, 2.292, 20.095], [6.922, 2.687, 18.948], [8.059, 0.669, 21.783], [5.338, 7.68, 21.975], [9.192, 2.423, 19.955], [5.209, 2.224, 18.11], [0.086, 7.682, 21.981], [4.223, 2.428, 22.262], [6.809, 7.673, 23.366], [8.739, 9.233, 15.387], [9.568, 5.653, 19.959], [1.559, 0.682, 23.371], [8.108, 5.916, 23.736], [9.474, 2.426, 22.265], [6.462, 5.472, 19.899], [5.662, 2.425, 23.79], [2.854, 9.433, 23.741], [5.847, 1.134, 16.462], [1.37, 4.692, 18.524], [8.025, 4.343, 19.639], [7.766, 0.37, 16.087], [0.27, 2.458, 17.668], [1.476, 2.338, 19.414], [6.392, 9.204, 16.301], [7.884, 0.814, 19.657], [2.81, 4.18, 21.777], [2.859, 5.932, 23.732], [2.856, 2.435, 23.739], [9.476, 5.926, 22.264], [2.109, 5.545, 13.712], [3.454, 0.756, 14.647], [4.346, 4.135, 18.353], [9.472, 9.429, 22.268], [6.808, 0.672, 23.368], [1.756, 2.372, 16.368], [5.666, 5.926, 23.787], [4.226, 5.929, 22.259], [8.403, 5.004, 17.727], [0.088, 4.177, 21.979], [0.946, 7.498, 18.677], [1.377, 9.577, 19.893], [1.564, 4.18, 23.366], [4.222, 9.429, 22.266], [5.661, 9.425, 23.794], [2.809, 0.686, 21.784], [0.061, 7.573, 12.943], [6.364, 7.813, 18.408], [9.027, 2.014, 16.512], [0.736, 0.362, 17.687], [1.187, 9.237, 15.29], [7.488, 7.577, 16.651], [4.904, 1.997, 14.6], [1.687, 4.348, 15.3], [5.972, 5.978, 16.637], [0.859, 6.492, 15.864], [2.93, 7.606, 14.992], [0.212, 3.405, 14.084], [10.12, 7.83, 14.876], [5.046, 9.386, 17.913], [3.498, 5.469, 16.068], [8.412, 4.107, 15.498], [5.453, 5.22, 14.181], [5.508, 3.47, 16.132], [3.784, 4.908, 12.931], [8.521, 10.435, 17.944], [3.56, 0.788, 17.925], [8.531, 6.491, 15.2], [3.427, 3.464, 14.414]]}, "structure_after_r2SCAN": {"cell_angstrom": [10.5, 10.5, 29.0], "elements": "O O Si O O Si O O O O Si Si O Si O O Si Si Si O Si O O O Si Si O O O O Si Si O O O O Si O O O O O Si O Si Si O Si O O O O Si O O O O O O O O Si O Si Si Si O O Si O O O O O Hf O O O O O O Hf Hf Hf Hf O Hf Hf O O O O O O O Hf O Hf O O O O O O Hf O Hf Hf O O Hf O Hf O O O O O Hf Hf Hf O O Hf O O O Hf O O O Hf Hf O O Hf O O O O Hf Hf O O O O O O O Zr Zr Zr O O Pm O Zr Zr O Pm O O Zr O O O O", "tags": "10011100110111100111001010010100011010000001010000110001011001111111010121122121211112211111222221211221122211222122111111112222111221221211222211111111111111111111111", "positions_angstrom": [[3.196, 3.392, 11.328], [4.109, 6.675, 7.332], [1.584, 4.051, 7.856], [7.769, 9.579, 12.494], [7.445, 5.334, 10.878], [1.932, 3.033, 10.469], [2.352, 7.379, 5.579], [8.678, 5.124, 7.473], [4.712, 0.997, 10.329], [8.867, 3.571, 9.589], [1.629, 8.667, 6.3], [8.868, 4.578, 10.864], [3.919, 8.803, 16.211], [2.189, 8.373, 9.497], [7.19, 0.998, 14.116], [1.655, 8.47, 7.926], [7.398, 9.168, 8.389], [5.052, 4.765, 15.665], [7.902, 0.681, 12.675], [2.281, 1.769, 9.54], [3.836, 0.393, 6.157], [2.869, 3.189, 7.388], [3.78, 7.331, 12.706], [0.127, 3.354, 7.691], [4.503, 7.266, 11.303], [7.943, 5.652, 6.109], [7.91, 9.407, 5.289], [0.896, 7.904, 10.376], [6.96, 10.434, 7.468], [3.502, 7.492, 10.008], [5.672, 6.67, 7.752], [6.789, 10.482, 5.848], [5.194, 10.15, 5.607], [2.742, 9.851, 9.795], [5.976, 8.013, 11.249], [5.534, 3.272, 6.514], [10.253, 7.183, 11.29], [0.074, 8.82, 5.812], [6.182, 8.06, 8.448], [6.534, 6.389, 6.421], [7.602, 4.289, 5.236], [2.514, 9.981, 5.906], [3.943, 3.288, 6.158], [7.602, 9.642, 9.887], [9.007, 8.393, 6.014], [7.469, 8.673, 11.191], [3.984, 0.674, 7.763], [2.973, 6.073, 6.326], [8.116, 2.613, 7.139], [3.692, 1.853, 5.404], [0.697, 2.683, 11.46], [1.662, 4.272, 9.459], [9.042, 3.619, 7.987], [3.614, 4.779, 5.504], [7.008, 1.477, 5.203], [4.9, 5.618, 11.164], [8.846, 6.849, 5.462], [5.255, 2.522, 12.63], [8.906, 3.7, 12.233], [8.65, 8.45, 7.613], [5.913, 5.393, 8.72], [3.461, 0.702, 9.318], [9.436, 1.216, 12.771], [10.128, 2.693, 12.656], [5.675, 2.022, 11.14], [6.043, 4.904, 10.228], [10.107, 5.611, 10.865], [5.869, 3.32, 10.2], [7.038, 2.917, 5.973], [8.743, 7.712, 11.016], [1.665, 5.462, 7.078], [7.117, 1.343, 11.432], [0.489, 5.557, 23.711], [3.881, 5.595, 20.113], [2.916, 3.677, 19.596], [8.129, 7.298, 21.702], [5.409, 0.303, 21.897], [9.382, 7.453, 17.509], [8.174, 2.046, 23.656], [10.784, 3.8, 16.842], [0.484, 2.057, 23.716], [2.558, -0.241, 15.985], [2.653, 7.421, 19.642], [10.514, 5.616, 18.005], [5.309, 5.73, 18.623], [0.482, 9.06, 23.717], [6.881, 3.798, 23.284], [10.388, 8.962, 18.534], [9.212, 9.296, 20.068], [3.972, 9.086, 19.909], [3.936, 7.228, 18.157], [6.18, -0.006, 18.934], [8.129, 3.796, 21.698], [8.174, 9.043, 23.662], [5.408, 3.803, 21.894], [1.631, 7.308, 23.288], [0.159, 0.305, 21.9], [2.626, 0.308, 19.568], [2.879, 7.314, 21.701], [4.095, 1.858, 20.003], [7.11, 2.335, 18.785], [8.129, 0.295, 21.704], [5.408, 7.306, 21.896], [9.276, 2.082, 19.994], [5.35, 1.827, 18.116], [0.157, 7.308, 21.901], [4.293, 2.054, 22.183], [6.88, 7.298, 23.287], [8.998, 9.105, 15.274], [9.674, 5.333, 19.884], [1.629, 0.308, 23.291], [8.178, 5.542, 23.657], [9.544, 2.052, 22.185], [6.622, 5.025, 19.821], [5.732, 2.051, 23.711], [2.925, 9.059, 23.661], [5.98, 0.913, 16.384], [1.685, 4.951, 18.865], [8.199, 3.97, 19.556], [7.904, 0.093, 15.993], [0.304, 1.781, 17.354], [1.626, 2.085, 19.047], [6.672, 8.937, 16.438], [8.028, 0.476, 19.61], [2.88, 3.806, 21.698], [2.93, 5.558, 23.652], [2.927, 2.061, 23.66], [9.546, 5.552, 22.185], [2.236, 5.139, 13.615], [3.752, 0.411, 14.545], [4.472, 3.733, 18.271], [9.542, 9.055, 22.188], [6.878, 0.298, 23.288], [1.712, 1.813, 16.001], [5.736, 5.552, 23.708], [4.297, 5.555, 22.179], [8.527, 4.784, 17.608], [0.158, 3.803, 21.9], [1.105, 7.324, 18.381], [1.44, 9.205, 19.909], [1.634, 3.805, 23.286], [4.292, 9.055, 22.186], [5.731, 9.051, 23.714], [2.88, 0.312, 21.704], [0.059, 7.355, 12.866], [6.464, 7.436, 18.454], [9.108, 1.781, 16.151], [1.096, -0.142, 17.605], [1.431, 8.795, 15.143], [7.58, 7.185, 16.695], [5.124, 1.729, 14.572], [1.793, 3.966, 15.256], [5.987, 5.729, 16.607], [0.866, 6.059, 15.724], [3.043, 7.123, 14.858], [0.116, 3.28, 14.083], [10.217, 7.56, 14.804], [5.115, 8.972, 17.898], [3.497, 5.076, 16.102], [8.654, 3.94, 15.526], [5.251, 5.275, 14.15], [5.753, 3.303, 15.886], [3.88, 4.426, 12.853], [8.944, 10.463, 17.847], [3.725, 0.346, 17.805], [8.564, 6.271, 15.121], [3.508, 3.1, 14.412]]}, "notes_on_the_results": {"known_limit": "Where our DFT code holds a lanthanide's 4f shell in the core, it uses pslibrary's PAW files with an added f projector. That projector was set by agreement with VASP, so a repeat in VASP isn't wholly independent. "}, "run_times": ["melt and quench of 2 cells with the learned potential PET-MAD, 64 runs (167 atoms): 2,367 to 5,759 s each on 4 vCPUs (AMD EPYC, Intel Xeon).", "r²SCAN relaxation in our DFT code, 127 runs (167 atoms): 127 to 958 s each on 16 vCPUs (AMD EPYC, Intel Xeon).", "HSE06 single point in our DFT code, 4 runs (167 atoms): 510 to 1,216 s each on 16 vCPUs (AMD EPYC, Intel Xeon)."]}